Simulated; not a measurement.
{"material": "amorphous Hf₆₄Mg₁₉Nb₁₀Al₇ oxide", "nominal_atomic_percent": {"Al": 2.48, "Hf": 22.65, "Mg": 6.73, "Nb": 3.54, "O": 64.6}, "how_its_cells_were_made": "The learned potential PET-MAD-S 1.6 cooled 6 melts of about 101 atoms (starting temperature 4000 to 4500 K) at 87 to 98 K/ps, with its pressure corrected to DFT's, to 45% of their starting temperature, and then to 300 K in a few ps. VASP, in r²SCAN+rVV10 without spin, then relaxed each glass's atoms and volume at 0 K. Springs kept the hot anions from pairing. So fast a quench leaves more disorder than a real glass has, and the composition may really crystallise or unmix.", "cell": "Number 5 of 6. One cell's values scatter about the glass's.", "atoms_in_the_cell": {"Al": 2, "Hf": 22, "Mg": 7, "Nb": 4, "O": 64}, "structure": {"method": "A learned potential's quench, last relaxed in r²SCAN+rVV10 by our DFT code.", "cubic_cell_side_angstrom": 10.672, "positions_angstrom": {"Al": [[10.58, 7.6, 3.98], [7.86, 10.43, 5.34]], "Hf": [[7.5, 3.31, 4.47], [4.83, 0.14, 7.35], [8.0, 10.16, 8.3], [8.86, 5.49, 9.41], [2.07, 5.07, 2.82], [5.73, 7.18, 7.79], [5.28, 9.73, 10.51], [4.24, 2.91, 4.91], [10.33, 5.42, 5.86], [2.84, 0.14, 4.68], [10.4, 8.75, 0.59], [3.05, 6.73, 0.06], [2.37, 7.98, 6.04], [10.21, 1.05, 9.67], [3.93, 8.46, 2.61], [0.1, 10.07, 6.93], [3.21, 5.36, 7.54], [1.77, 2.3, 7.17], [9.1, 1.17, 2.41], [6.92, 6.72, 0.6], [4.15, 2.18, 10.11], [1.78, 1.43, 1.85]], "Mg": [[5.25, 5.42, 2.94], [9.48, 3.98, 1.4], [0.53, 2.37, 4.34], [0.52, 7.2, 8.7], [2.05, 9.8, 9.47], [9.39, 2.89, 7.21], [7.39, 9.37, 2.11]], "Nb": [[7.19, 7.22, 4.31], [5.23, 1.14, 2.41], [1.39, 3.96, 10.03], [6.19, 3.54, 8.11]], "O": [[4.03, 6.97, 6.55], [5.4, 1.81, 8.37], [4.17, 6.78, 9.09], [3.05, 3.89, 6.22], [9.17, 6.8, 4.74], [5.7, 2.92, 3.36], [0.02, 8.0, 2.33], [9.9, 2.1, 0.76], [8.15, 0.83, 9.65], [1.46, 7.98, 10.32], [3.76, 8.65, 0.48], [9.46, 1.0, 7.55], [2.01, 2.22, 10.61], [6.72, 0.14, 6.65], [8.44, 1.27, 4.62], [2.78, 8.77, 4.2], [6.89, 5.28, 4.03], [1.56, 6.16, 6.62], [1.86, 5.65, 9.13], [5.09, 6.28, 1.13], [7.64, 7.36, 2.33], [5.29, 7.39, 3.68], [3.83, 0.07, 9.24], [0.89, 10.59, 0.34], [1.1, 0.77, 5.74], [8.85, 3.19, 3.0], [0.94, 3.44, 2.48], [5.89, 9.22, 8.46], [7.09, 6.47, 9.12], [0.22, 2.96, 8.69], [8.02, 3.74, 8.44], [9.52, 7.23, 10.19], [5.51, 0.96, 0.34], [1.46, 8.7, 7.73], [5.36, 3.78, 9.81], [3.86, 2.27, 1.53], [3.69, 4.61, 3.76], [8.73, 4.15, 5.8], [7.08, 0.93, 2.35], [9.91, 9.64, 9.02], [2.9, 3.37, 8.66], [8.89, 9.5, 6.49], [0.3, 0.85, 3.1], [0.81, 6.0, 4.13], [5.36, 5.09, 7.47], [6.03, 3.02, 6.06], [3.53, 1.47, 6.39], [5.44, 9.75, 2.05], [0.43, 3.4, 6.04], [3.07, 10.62, 2.52], [9.9, 5.96, 7.73], [6.96, 8.72, 0.11], [6.8, 7.44, 6.15], [3.53, 9.66, 6.36], [2.52, 4.8, 0.75], [4.78, 0.75, 4.32], [9.09, 10.07, 1.43], [2.53, 2.08, 3.98], [7.52, 9.21, 4.12], [10.47, 4.74, 10.57], [0.49, 8.64, 5.31], [7.99, 5.03, 0.56], [2.71, 6.9, 2.15], [1.25, 0.64, 8.33]]}}, "density": {"method": "The volume that VASP's r²SCAN+rVV10 gave after the learned potential's quench.", "known_error": "It was 4% from the measured density (root mean square) in 45 oxide glasses and dense films.", "g_per_cm3": 7.58}, "thermal_conductivity": {"method": "Calculated by the harmonic theory of Allen and Feldman, in r²SCAN+rVV10 without spin, by our plane-wave PAW DFT code. That relaxed the cell's atoms again at its volume, to 0.003 eV/Å, and found its force constants by perturbation theory, at 500 eV and Γ. They were interpolated to 4×4×4 wavevectors, with the long-ranged forces of the Born charges. A mode's diffusivity sums its couplings to the others by the heat flux, and we gave that sum's delta function a Gaussian's standard deviation of 1.2 meV, which is four spacings of the lower half of the modes. The modes have Bose–Einstein statistics, and the structure is frozen at every temperature. Anharmonicity, the long free paths of sound waves, any electrons' heat and a film's interfaces are left out.", "known_error": "It usually reads low, and it failed its check on films. For about 55 bulk oxide glasses at room temperature, it gave a median 0.8 of the measured value, and 0.65 to 1.1 for eight in ten. About a quarter of those were measured as diffusivities, which we multiplied by our own heat capacities. For 19 oxide and nitride films the median was 0.8 too, but that range was 0.5 to 1.6, and it predicted the changes between one laboratory's films no better than assuming none. In–Zn and In–Ga–Zn oxides read 0.45 to 0.75, and no oxide of Hf or Zr could be checked. Other temperatures are nearly unchecked, and the cold values can be much lower still, as Si₃N₄'s was at 100 K.", "at_300_k_w_per_m_k": 0.864, "along_x_y_and_z_at_300_k_w_per_m_k": [0.849, 0.82, 0.923], "by_temperature_w_per_m_k": {"100 K": 0.407, "150 K": 0.575, "200 K": 0.704, "250 K": 0.797, "300 K": 0.864, "400 K": 0.949, "500 K": 0.996, "600 K": 1.02}}, "dielectric_response": {"method": "Perturbation theory in r²SCAN+rVV10 by our DFT code, on a shifted 2×2×2 mesh, with the ions' part from the harmonic modes at Γ. One soft mode can dominate that part in a cell.", "known_error": "These weren't themselves checked against measurements. In 356 oxide cells both constants were a median 2% above those of a method in VASP, whose static constant erred by about 25% against measured oxides. That one was 1.6 to 1.8 times too high for five of nine films with much La or Zr, and only 0.4 to 0.6 of the four highest measured constants, those of Nb₂O₅, SrTa₂O₆, LaLuO₃ and a bismuth borate.", "electronic_dielectric_constant": 4.16, "static_dielectric_constant": 18.6, "mean_born_charges_e": {"Al": 3.08, "Hf": 4.94, "Mg": 2.14, "Nb": 6.11, "O": -2.41}}, "run_times": ["r²SCAN+rVV10 relaxation, perturbation theory with a field and Allen–Feldman sums in our DFT code (99 atoms): 696 s on 16 vCPUs (AMD EPYC)."]}